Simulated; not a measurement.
{"formula": "Na3As", "space_group": "P6_3/mmc", "property": "spin–orbit splittings at the band edges", "method": {"name": "r²SCAN with spin–orbit coupling", "program": "dft", "known_error": "In our tests on 11 semiconductors with no atom heavier than tellurium, r²SCAN's split-off energies were typically 5% under the measured ones (in Carrier and Wei, arXiv:cond-mat/0403409), while its gaps are usually too narrow, and its spin splittings have had only one test against measurement (Sakano et al., arXiv:1205.3005)."}, "notes": ["The bands, and so the gap, were made self-consistent with spin–orbit coupling, with no atom moved.", "The crystal has an inversion, which with time reversal keeps every level twofold, so no band's spins are split."], "structure": {"cell": {"a": 5.04, "c": 8.976}, "sites": [["Na", "2b", 0, 0, 0.25], ["Na", "4f", "1/3", "2/3", 0.5808], ["As", "2c", "1/3", "2/3", 0.25]], "relaxed_in": "r²SCAN", "starting_structure": "a calculated one from the Materials Project"}, "values": {"r²SCAN_gap_without_the_coupling_eV": 0.68, "r²SCAN_gap_with_the_coupling_eV": 0.61, "valence_top_at": "Γ", "conduction_bottom_at": "Γ", "valence_spin_splitting_meV": 0, "valence_spin_splitting_coefficient_α_eV_Å": 0, "conduction_spin_splitting_meV": 0, "conduction_spin_splitting_coefficient_α_eV_Å": 0}, "ground_state": {"method": "r²SCAN", "program": "dft", "energy_above_hull_meV_per_atom": 0, "magnetic_order": "none"}, "notes_on_the_results": {"notes": ["Without the coupling, neither edge is a threefold level that lies clear of the other bands, so no split-off energy is given.", "The remaining notes are on the crystal's structure and ground state.", "At its size, the gap in r²SCAN is typically 20 to 40% too narrow, by our tests, and can be under half the real one."]}, "run_times": {"this_property": ["r²SCAN+SOC single point with band energies (8 atoms, 81 k-points, with a search for the band edges over many further k-points): 7 s on 16 vCPUs (AMD EPYC)."]}}